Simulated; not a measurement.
{"formula": "CaMn2O4", "space_group": "Pbcm", "property": "sound speeds, the Debye temperature, and rough estimates of the thermal conductivity", "method": {"name": "Christoffel's equation for sound, starting from the crystal as relaxed in r²SCAN", "program": "dft", "run_in": "r²SCAN", "by_quantity": ["Debye temperature, longitudinal speed of sound, transverse speed of sound: r²SCAN, from the elastic constants"], "in_general": "The elastic constants, from strained cells in the ground state's own method, give the speeds and the Debye temperature. Cahill's model gives the conductivity of a glass, and Slack's formula a rough one for the crystal, with no scattering calculated and the anharmonicity guessed from Poisson's ratio. In our test on 51 measured crystals, with r²SCAN's elastic constants, Slack's was typically off by a factor of 2.6, either way. The ground state's own program gives the stresses. Our own scripts fit the elastic constants to them, and apply the published formulas."}, "structure": {"cell": {"a": 3.163, "b": 9.938, "c": 9.669}, "sites": [["Ca", "4d", 0.1797, 0.1475, 0.25], ["Mn", "8e", 0.3012, 0.6131, 0.5682], ["O", "4c", 0.0885, 0.25, 0], ["O", "4d", 0.3101, 0.8167, 0.25], ["O", "8e", 0.3038, 0.5275, 0.1077]], "relaxed_in": "r²SCAN", "starting_structure": "a measured one from the Crystallography Open Database"}, "values": {"longitudinal_sound_speed_of_a_polycrystal_in_km/s": 6.98, "shear_sound_speed_of_a_polycrystal_in_km/s": 4.07, "Debye_mean_of_the_sound_speeds_in_km/s": 4.49, "highest_sound_speed_in_any_direction_in_km/s": 8.24, "lowest_sound_speed_in_any_direction_in_km/s": 3.75, "acoustic_impedance_of_a_polycrystal_in_MRayl": 32.7, "Debye_temperature_from_the_elastic_constants_in_K": 604, "least_lattice_thermal_conductivity_at_300_K_by_Cahill's_model_in_W/(m_K)": 1.36, "lattice_thermal_conductivity_at_300_K_by_Slack's_formula_in_W/(m_K)": 8.1}, "notes_on_the_results": {"notes": ["Sound, from the elastic constants by the DFT code's r²SCAN: in a polycrystal 6.98 km/s lengthwise and 4.07 in shear, from a bulk modulus of 125 GPa, a shear modulus of 77.6 GPa and a density of 4.68 g/cm³. Its acoustic impedance is 32.7 MRayl.", "The three waves' speeds in km/s are 6.33, 3.89 and 3.75 along a; 6.69, 4.52 and 3.89 along b; 8.24, 4.52 and 3.75 along c. Over all directions they range from 3.75 to 8.24.", "Debye temperature: 604 K, from a mean speed of 4.49 km/s, which is over the single crystal's directions and weights the slowest waves most.", "Cahill's model gives 1.36 W/(m K) at 300 K for the conductivity that its lattice would have as a glass, which is roughly the least that it could have.", "Slack's formula gives 8.1 W/(m K) at 300 K, for 28 atoms in the primitive cell and a Grüneisen parameter of 1.46, which is only guessed from Poisson's ratio, 0.24. No scattering of phonons was calculated."]}, "run_times": {"this_calculation": ["r²SCAN relaxation in a fixed cell for the elastic constants, 4 runs (56 atoms, 45 k-points, spin-polarised): from 4 s (2 steps) to 5 s (5 steps) on one H100 GPU, summing to 19 s.", "r²SCAN relaxation in a fixed cell for the elastic constants, 3 runs (56 atoms, 45 k-points, spin-polarised): from 49 s (5 steps) to 1.7 min (4 steps) on 16 vCPUs, summing to 3.4 min.", "Together these used 55 vCPU-minutes and 19 s of an H100."]}}